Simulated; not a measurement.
{"formula": "Zn2Sn2As3P", "space_group": "C2", "property": "vacancy", "of": {"defect": "As vacancy", "site": ["As", "4c", 0.2499, 0.7416, 0.7769], "charge": 0}, "method": {"name": "r²SCAN+rVV10 supercell, relaxed in a fixed cell", "program": "dft", "known_error": "In 25 pure metals the vacancy's energy was 0.3 eV from the measured one on average and up to 1.1 eV off, and five vacancies other than O's in compounds with a gap were 0.2 to 1.1 eV too low; no alloy or metallic compound was checked, and of magnetic compounds only two oxides, whose O vacancies were 0.3 and 0.9 eV too high."}, "notes": ["It is in a supercell of 64 atoms that repeats every 11.6 Å.", "In the compound the chemical potential of As is at most its element's, and wherever it is lower, the vacancy costs less by as much.", "Only the neutral defect was calculated, though in a crystal with a gap a charged one may cost less.", "An element's sites are numbered in the order in which the structure lists them.", "The values leave out spin–orbit coupling."], "caution": "The crystal's structure or ground state is in some doubt; see the notes after the results.", "structure": {"cell": {"a": 12.968, "b": 5.792, "c": 5.775, "beta": 116.44}, "sites": [["Zn", "4c", 0.1206, 0, 0.8604], ["Sn", "4c", 0.1244, 0.4877, 0.3776], ["As", "2a", 0, 0.7662, 0], ["As", "4c", 0.2499, 0.7416, 0.7769], ["P", "2b", 0, 0.2252, 0.5]], "relaxed_in": "r²SCAN+rVV10", "starting_structure": "a calculated one from the Open Quantum Materials Database"}, "values": {"formation_energy_with_its_atom_put_in_its_element_eV": 1.99, "the_same_with_no_atom_moved_eV": 2.77, "element_as": "grey As (space group R-3m)", "change_of_net_moment_muB": null}, "ground_state": {"method": "r²SCAN+rVV10", "program": "dft", "energy_above_hull_meV_per_atom": 2, "magnetic_order": "none"}, "notes_on_the_results": {"notes": ["Of the sites that DFT relaxed, the cheapest is As2. The energy with no atom moved is rough, since it adds the gain by relaxing as found on the relaxation's coarser k-points.", "Relaxing moves the nearest atoms: 2 Zn by 0.33 Å outwards; 2 Sn by 0.42 Å inwards on average. The only distance that shortens by 0.4 Å or more, to under 3.6 Å, is Sn–Sn, from 4.11 to 3.48 Å.", "It has a moment of 0.34 μB. This cell's electrons don't divide between the spins in whole numbers, as a lone defect's would, so its moment is unsure. The crystal's gap in r²SCAN+rVV10 is 0.58 eV, and the vacancy leaves 1.0 electrons in it, about 0.2 eV above the valence band (from 0.0 to 0.5 eV in this cell), and 1.0 empty states in it, about 0.2 eV above the valence band (from 0.0 to 0.5 eV in this cell).", "The final run's finer k-points raised the vacancy's energy by 0.08 eV, which is included. A learned potential (PET-OMat) gave DFT its first guesses, and found no other low minimum by pushing the atoms around this vacancy. From the undistorted crystal, DFT reached the same energy. Also relaxed: As1, 0.07 eV higher (its largest move is Sn's 0.39 Å and its shortest new contact is Sn–Sn at 3.45 Å).", "The remaining notes are on the crystal's structure and ground state.", "At its size, the gap in r²SCAN+rVV10 is typically 20 to 40% too narrow, by our tests, and can be under half the real one."]}, "run_times": {"this_property": ["The learned potential PET-OMat, relaxations of a supercell with a vacancy (63 atoms, 2 defect positions): 36 s on 16 vCPUs (AMD EPYC).", "r²SCAN+rVV10 relaxation in a fixed cell, 9 runs (6 k-points): from 46 s (64 atoms, 4 steps) to 2.4 min (63 atoms, spin-polarised, 5 steps) on 16 vCPUs (Intel Xeon), summing to 12 min.", "r²SCAN+rVV10 single point, 12 runs (63 atoms, spin-polarised): from 49 s (6 k-points) to 5.9 min (36 k-points) on 16 vCPUs (Intel Xeon), summing to 21 min.", "r²SCAN+rVV10 single point, 2 runs (8 atoms): 13 s (48 k-points) and 66 s (288 k-points) on 4 vCPUs (Intel Xeon).", "Together these used 9.2 vCPU-hours.", "Its runs, timed or not, include those on the perfect crystal, but not any shared ones behind its element's energy."]}}